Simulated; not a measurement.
{"formula": "ScNb2Pd9", "space_group": "P4/mmm", "property": "relaxed structure and formation energy", "method": {"name": "r²SCAN", "program": "dft", "known_error": "On alloys and other crystals with few anions or none in our tests, it missed measured formation enthalpies by 0.05 eV per atom and volumes by 1.5% on average. Its competing phases and elements may have used any of our builds. Put on one zero, their energies agreed within 0.13 meV per atom in nine of ten, but about one magnetic run in fifty ended in another state."}, "notes": ["A learned potential took the relaxation's first steps, and DFT finished it. No distortion of lower symmetry was looked for, except any that an order of spins or orbitals brings, so the crystal may be unstable against one.", "The hull is built from a list of measured and predicted phases of these elements, in the same method. Most of those were relaxed by a learned potential and then loosely by DFT, which in a few left the potential's cell as it was.", "In our tests the cohesive energies of 22 transition metals missed by 0.4 eV per atom on average, and a compound carries its elements' errors in proportion.", "The states at the Fermi level are averaged over about 0.1 eV.", "A label such as Pd1 counts that element's sites, in the structure's order.", "The formation energy is relative to hcp Sc (ferromagnetic in r²SCAN, unlike the real metal; the moments lower that metal by about 40 meV per Sc atom), bcc Nb and fcc Pd (ferromagnetic in r²SCAN, unlike the real metal; the moments lower that metal by about 10 meV per Pd atom).", "Our list of phases has no other structure of this formula, so none was compared."], "caution": "Some of these results are doubtful; see the notes after them.", "values": {"formation_energy_eV_per_atom": -0.535, "energy_above_hull_meV_per_atom": 60, "cohesive_energy_eV_per_atom": 5.02, "band_gap_eV": 0.0, "states_at_fermi_level_per_eV_per_atom": 0.64, "unenhanced_sommerfeld_coefficient_mJ_per_K2_per_mol_of_atoms": 1.5, "density_g_per_cm3": 10.66, "volume_Å3_per_atom": 15.43, "magnetic_order": "ferromagnetic", "kind_of_order_is_decided_in_this_method": false, "net_moment_μB_per_formula_unit": 1.16, "dimensions_of_bonding": 3, "is_polar": false, "nearest_neighbours_Å": {"Nb–Pd": 2.74, "Pd–Pd": 2.77, "Sc–Pd": 2.79}, "neighbours": {"Sc": "12 Pd (4 at 2.79 and 8 at 2.84 Å) [cuboctahedron]", "Nb": "12 Pd (4 at 2.74, 4 at 2.79 and 4 at 2.82 Å) [cuboctahedron]", "Pd1": "4 Sc at 2.79 Å and 8 Pd at 2.84 Å [cuboctahedron]", "Pd2": "8 Pd (4 at 2.77 and 4 at 2.79 Å) and 4 Nb at 2.82 Å [cuboctahedron]", "Pd3": "8 Pd (4 at 2.77 and 4 at 2.78 Å) and 4 Nb at 2.79 Å [cuboctahedron]", "Pd4": "2 Nb at 2.74 Å, 8 Pd (2 at 2.78, 4 at 2.79 and 2 at 2.84 Å) and 2 Sc at 2.84 Å [cuboctahedron]"}, "shortest_distances_of_other_pairs_Å": {"Sc–Nb": 3.94, "Sc–Sc": 3.94, "Nb–Nb": 3.94}, "lowest_mixture_of_other_formulas": [{"formula": "Sc2NbPd9", "space_group": "P4/mmm", "share_of_atoms": 0.5, "formation_energy_eV_per_atom": -0.749, "structure_is_from": "Alexandria"}, {"formula": "NbPd3", "space_group": "Pmmn", "share_of_atoms": 0.5, "formation_energy_eV_per_atom": -0.442, "structure_is_from": "the Materials Project"}], "energy_above_that_mixture_meV_per_atom": 60}, "structure": {"cell": {"a": 3.943, "c": 11.908}, "sites": [["Sc", "1a", 0, 0, 0], ["Nb", "2g", 0, 0, 0.3308], ["Pd", "1c", 0.5, 0.5, 0], ["Pd", "2e", 0, 0.5, 0.5], ["Pd", "2h", 0.5, 0.5, 0.3361], ["Pd", "4i", 0, 0.5, 0.1713]], "relaxed_in": "r²SCAN", "before_relaxation": {"source": "a calculated one from the Alexandria database", "space_group": "P4/mmm", "cell": {"a": 3.981, "c": 12.004}, "sites": [["Sc", "1a", 0, 0, 0], ["Nb", "2g", 0, 0, 0.3309], ["Pd", "1c", 0.5, 0.5, 0], ["Pd", "2e", 0, 0.5, 0.5], ["Pd", "2h", 0.5, 0.5, 0.336], ["Pd", "4i", 0, 0.5, 0.1711]]}}, "notes_on_the_results": {"notes": ["The magnetic order is undecided, since the lowest states are too close to rank with confidence. DFT often gives a metal weak moments that the real one lacks, so this one's may not be real."]}, "run_times": {"relaxation_and_ground_state": ["The learned potential PET-MAD, first guess at the structure, which DFT may not use (12 atoms): 8 s on 4 vCPUs (AMD EPYC).", "r²SCAN single point, 4 runs (12 atoms): from 16 s (256 k-points, light settings) to 56 s (256 k-points, spin-polarised, light settings) on 4 vCPUs (Intel Xeon), summing to 2.0 min.", "r²SCAN single point, 10 runs (spin-polarised): from 13 s (12 atoms, 512 k-points, light settings) to 48 s (24 atoms, 324 k-points) on 16 vCPUs (Intel Xeon), summing to 4.4 min.", "r²SCAN relaxation (12 atoms, 196 k-points, spin-polarised, 5 steps): 24 s on 16 vCPUs (Intel Xeon).", "r²SCAN single point, 5 runs (128 k-points, spin-polarised, light settings): from 68 s (24 atoms) to 6.4 min (48 atoms) on 16 vCPUs (Intel Xeon), summing to 12 min.", "r²SCAN single point with band energies (12 atoms, 648 k-points, bands at 126 k-points, spin-polarised): 29 s on 16 vCPUs (Intel Xeon).", "Together these used 4.7 vCPU-hours."]}}